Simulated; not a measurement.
{"formula": "Na2ZnGeO4", "space_group": "Pc", "property": "dielectric response", "method": {"name": "r²SCAN perturbation theory, at 0 K", "program": "dft", "known_error": "In our tests against measurements, in r²SCAN, electronic permittivities of main-group and closed-shell compounds were typically 4% too high (65 crystals), and static ones under 20 were 4% off (85, mostly measured at room temperature)."}, "notes": ["The indices and the reflectance, at normal incidence, hold well below the gap and above the vibrations, and the polarisability is by Clausius and Mossotti's relation. A single permittivity is a mean over directions, and the single index and the reflectance follow from the mean electronic permittivity. The principal indices are listed lowest first, and the birefringence is their spread.", "Tensors have x along a and y in the plane of a and b, and a Born tensor is that of the atom at its site's listed position, with a row for each direction of the field. An element's sites are numbered in the structure's order.", "The listed frequencies are harmonic, at Γ and transverse, with each degenerate set given once. Stability away from Γ wasn't calculated.", "The static permittivity is for a cell that keeps its shape, so it leaves out any part from a piezoelectric strain.", "The remaining notes are on the crystal's structure and ground state.", "The gap in r²SCAN is typically 20 to 30% too narrow, by our tests."], "structure": {"cell": {"a": 5.314, "b": 5.573, "c": 8.9, "beta": 126.57}, "sites": [["Na", "2a", 0, 0.1793, 0], ["Na", "2a", 0.2526, 0.3197, 0.7552], ["Zn", "2a", 0.5157, 0.1864, 0.5054], ["Ge", "2a", 0.7675, 0.3157, 0.2527], ["O", "2a", 0.1222, 0.2939, 0.2784], ["O", "2a", 0.4788, 0.1544, 0.0501], ["O", "2a", 0.658, 0.3795, 0.7268], ["O", "2a", 0.8331, 0.206, 0.4584]], "relaxed_in": "r²SCAN", "starting_structure": "a measured one from the Crystallography Open Database"}, "values": {"static_permittivity": 6.1, "electronic_permittivity": 2.88, "ionic_permittivity": 3.22, "refractive_index": 1.7, "principal_refractive_indices": [1.683, 1.697, 1.708], "birefringence": 0.026, "reflectance_below_the_gap": 0.067, "electronic_polarisability_Å3_per_formula_unit": 9.73, "static_permittivity_tensor": [[6.62, 0, -0.04], [0, 6.32, 0], [-0.04, 0, 5.35]], "electronic_permittivity_tensor": [[2.88, 0, 0], [0, 2.92, 0], [0, 0, 2.83]], "born_charges_e": [{"site": "Na1", "mean": 1.03, "tensor": [[1.04, 0, -0.04], [0.01, 1.03, -0.04], [0.01, 0.03, 1.01]]}, {"site": "Na2", "mean": 1.07, "tensor": [[1.08, -0.04, 0.02], [0, 1.02, -0.03], [0, 0, 1.1]]}, {"site": "Zn", "mean": 2.05, "tensor": [[2.04, -0.09, 0.21], [0.04, 2.13, 0.18], [-0.21, -0.19, 1.97]]}, {"site": "Ge", "mean": 2.94, "tensor": [[2.96, 0.12, -0.31], [-0.07, 2.96, 0.32], [0.32, -0.26, 2.9]]}, {"site": "O1", "mean": -1.76, "tensor": [[-2.35, 0.13, -0.35], [0.12, -1.29, 0.04], [-0.41, 0.2, -1.63]]}, {"site": "O2", "mean": -1.78, "tensor": [[-1.37, -0.04, -0.14], [-0.01, -2.11, -0.55], [-0.17, -0.51, -1.85]]}, {"site": "O3", "mean": -1.78, "tensor": [[-1.37, -0.1, 0.07], [-0.15, -2.36, -0.34], [0, -0.46, -1.61]]}, {"site": "O4", "mean": -1.77, "tensor": [[-2.04, -0.19, 0.55], [-0.13, -1.38, 0.15], [0.45, 0.31, -1.88]]}], "infrared_active_frequencies_cm-1": [99, 101, 109, 133, 142, 154, 157, 161, 176, 176, 190, 195, 204, 207, 212, 229, 236, 242, 249, 252, 267, 277, 285, 301, 301, 312, 331, 347, 358, 386, 404, 436, 438, 449, 459, 470, 510, 699, 710, 711, 722, 722, 757, 766, 776], "permittivity_that_each_adds": [0.0, 0.01, 0.0, 0.0, 0.0, 0.03, 0.0, 0.0, 0.01, 0.01, 0.07, 0.0, 0.01, 0.2, 0.19, 0.01, 0.38, 0.04, 0.24, 0.15, 0.08, 0.05, 0.03, 0.01, 0.07, 0.02, 0.04, 0.2, 0.07, 0.11, 0.07, 0.19, 0.08, 0.13, 0.0, 0.2, 0.0, 0.04, 0.16, 0.12, 0.15, 0.0, 0.0, 0.0, 0.01], "other_optical_frequencies_cm-1": [], "highest_polar_longitudinal_frequency_cm-1": 796}, "ground_state": {"method": "r²SCAN", "program": "dft", "energy_above_hull_meV_per_atom": 0, "magnetic_order": "none"}, "notes_on_the_results": {"notes": ["Of the 3.22 that the ions add to the mean permittivity, 0.38 comes from the vibration at 236 cm⁻¹ (kinetic energy 45% Na, 23% O and 23% Zn). The lowest vibration that adds 0.1 or more is at 207 cm⁻¹ (69% Na, 11% Ge and 11% O), and adds 0.20. The polar vibrations' mean frequency, weighted by what each adds and taken over inverse squares, is 295 cm⁻¹. That leaves out those under 190 cm⁻¹, which together add only 0.07.", "The lowest optical vibration's kinetic energy is 38% Zn, 28% O, 18% Ge and 16% Na, and the highest one's 87% O and 13% Ge."]}, "run_times": {"this_property": ["r²SCAN DFPT Γ-point phonons, permittivity and Born charges with their ground state (16 atoms, 48 k-points, further k-points of its own for the field's response): 1.8 min on 4 vCPUs (AMD EPYC 9R45)."]}}